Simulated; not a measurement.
{"formula": "Lu4Zr3O12", "space_group": "P1", "property": "point defect", "of": {"defect": "Zr on Lu's site", "site": ["Lu", "1a", 0.0888, 0.5499, 0.2497]}, "method": {"name": "r²SCAN supercell at one k-point, searched from several starting structures in PBEsol, corrected for its size, and set against HSE06's band edges", "program": "VASP 6.6.1, with our DFT code for the band edges and the permittivity, and pydefect 0.10.1 for the correction"}, "notes": ["Where Zr has a partly filled d or f shell, its levels are less sure, since r²SCAN misplaces such a shell.", "The remaining notes are on the crystal's structure and ground state.", "The gap in r²SCAN is typically 20 to 30% too narrow, by our tests."], "caution": "Some of these results are doubtful; see the notes after them.", "structure": {"cell": {"a": 6.299, "b": 6.316, "c": 6.323, "alpha": 99.11, "beta": 99.59, "gamma": 99.35}, "sites": [["Lu", "1a", 0, 0, 0], ["Lu", "1a", 0.0888, 0.5499, 0.2497], ["Lu", "1a", 0.5334, 0.2961, 0.1751], ["Lu", "1a", 0.7014, 0.8251, 0.469], ["Zr", "1a", 0.2505, 0.0791, 0.5487], ["Zr", "1a", 0.3924, 0.6916, 0.8607], ["Zr", "1a", 0.7807, 0.3843, 0.7216], ["O", "1a", 0.0733, 0.5954, 0.9026], ["O", "1a", 0.2138, 0.256, 0.2942], ["O", "1a", 0.3155, 0.7618, 0.544], ["O", "1a", 0.3358, 0.0069, 0.9359], ["O", "1a", 0.4482, 0.3698, 0.7642], ["O", "1a", 0.4697, 0.6304, 0.1752], ["O", "1a", 0.5707, 0.1211, 0.4586], ["O", "1a", 0.7136, 0.7542, 0.8036], ["O", "1a", 0.817, 0.5025, 0.442], ["O", "1a", 0.8163, 0.2733, 0.0268], ["O", "1a", 0.9744, 0.125, 0.6782], ["O", "1a", 0.9806, 0.8699, 0.2945]], "relaxed_in": "r²SCAN", "starting_structure": "a guess, made by putting other elements into another crystal's structure, and relaxing or resizing it with learned potentials"}, "values": {"host_band_gap_eV": 5.95, "stable_charges": [1, 0], "further_charges_may_be_stable": true, "transition_levels": [{"charges": "+1/0", "above_valence_band_eV": 5.0, "below_conduction_band_eV": 0.95, "kind": "electron localised at the defect"}], "formation_energy_with_fermi_level_at_valence_band_top_eV": {"+1": -4.47, "0": 0.53}, "formation_energy_with_fermi_level_in_mid_gap_eV": -1.5, "growth_for_these_energies": {"favours_the_defect": "most", "chemical_potentials_from_elements_at_0_K_eV": {"Zr": -0.4, "Lu": -1.61}, "in_equilibrium_with": ["solid ZrO₂ from the Materials Project", "solid ZrO (structure by analogy)"]}, "opposite_growth": {"chemical_potentials_from_elements_at_0_K_eV": {"Zr": -9.13, "Lu": -8.0}, "in_equilibrium_with": ["O₂ gas at 1000 K and 1 bar", "solid Lu₂O₃ from the Materials Project"], "adds_to_formation_energy_eV": 2.34}, "unpaired_electrons": {"+1": 0, "0": 1}, "capture_of_a_carrier": {"charge_before": 0, "captures": "hole", "zero_phonon_line_eV": 5.01, "relaxation_energy_eV": 0.83, "mean_phonon_energy_meV": 68, "huang_rhys_factor": 12.3, "classical_barrier_to_nonradiative_capture_eV": 5.23, "emission_peak_if_radiative_eV": 4.17, "emission_width_at_300_K_eV": 0.6}}, "ground_state": {"method": "r²SCAN", "program": "our DFT code", "energy_above_hull_meV_per_atom": 0, "magnetic_order": "none"}, "notes_on_the_results": {"notes": ["Charges from +1 to −3 were calculated, in a supercell of 76 atoms whose images lie 9.6 Å apart. There, at one mean-value k-point, away from Γ, VASP relaxed 22 defect structures with PBEsol, and then, with r²SCAN, the best at each charge that the defect held. A relaxation stops, often at its first step in the second functional, once it is predicted to gain under 4 meV more in the first or 8 meV in the second, and that gain is counted. One that runs out of steps may have up to 50 meV left. The size correction (after Kumagai and Oba) uses a static permittivity of 19 to 23 by axis. Of three sites it is on the one that is lowest at a charge of +1, by 0.01 and 0.02 eV in PBEsol. Its other charges were started only there, and on another site its levels may differ. Of the four sites that Lu has, only three were calculated.", "Aligned by the mean electrostatic potential, HSE06's valence-band top lies 0.89 eV below r²SCAN's, and its conduction-band bottom 0.39 eV above r²SCAN's, whose gap is 4.67 eV with the supercell's settings. Unless it is said below, a deep level stays put while those edges move, so its depth changes by that edge's shift.", "At the level (+1/0) the electron is localised on a single Zr (one with 7 O neighbours). Its energy is taken from the orbital that it fills, in the distorted cell with that orbital empty, since r²SCAN would spread it out, and moves with the conduction-band bottom from r²SCAN to HSE06.", "At a charge of +1, it has 7 O at 2.07 to 2.43 Å, where Lu had 7 O at 2.17 to 2.51 Å. At a charge of −2, with one unpaired electron and 53% of the atoms' spin on two Zr, it has 7 O at 2.08 to 2.33 Å, where Lu had 7 O at 2.17 to 2.51 Å. At a charge of −3, it has 7 O at 2.06 to 2.39 Å, where Lu had 7 O at 2.17 to 2.51 Å. At a charge of 0 the defect has the localised electron. 62% of its orbital is on one Zr, with 8% on another Zr nearby. The first Zr's 7 bonds to O, of 2.07 to 2.43 Å, lengthen by between 0.00 and 0.11 Å.", "At a charge of 0 the defect can capture a hole from the valence-band top, which frees 5.01 eV. The atoms then move, by 1.5 amu^½ Å in mass-weighted distance, and give 0.83 eV to phonons, so the emission peaks at 4.17 eV. Of that relaxation, 0.34 eV is the correction for the cell's size, mostly for the ions' polarisation beyond it. The motion and its forces are only those within the cell. By the forces that set off that motion, the phonons' mean energy is 68 meV, and so the Huang–Rhys factor is 12. That makes the band 0.56 eV wide at half its height in the cold, and 0.60 eV at 300 K. The two states' parabolas cross 5.2 eV up, which is the classical barrier to capture without light. Any error in HSE06's gap passes into these energies. Stiff modes rule the phonons' mean energy, so the Huang–Rhys factor is a lower bound. In our tests in GaN, this method's emission peaks were 0.15 to 0.9 eV too low.", "At a charge of −2, but for the move of the conduction-band bottom to HSE06's, electrons are bound hardly more deeply than in the perfect crystal, if at all, and may lie on the host. So that charge isn't counted. By this method an electron also traps itself in the perfect crystal, by 0.72 eV, so no more than the rest of its depth binds it to the defect. Whether a charge more negative than 0 is stable isn't known, since that turns on an energy that this method can't give.", "These numbers aren't settled, and are only for information. With the Fermi level at the valence-band top, the formation energy came out at 5.88 eV at a charge of −1, 11.11 eV at −2 and 16.50 eV at −3. Counted from the valence-band top, the runs put the level (0/−2) at 5.29 eV and the level (−2/−3) at 5.39 eV.", "O₂ is taken as no richer than at 1000 K and 1 bar, and all else is at 0 K. With the Fermi level less than 4.47 eV above the valence-band top its energy is below zero, so it would form until it had pushed the Fermi level back.", "Only the nearest neighbours are listed, so longer bonds may be left out. HSE06 often makes so wide a gap too narrow, by a few tenths of an eV or, in the widest, by over 2 eV, so levels may lie further from one edge or both than is given, and one just inside the true gap may be missed. The edges' error also passes into the formation energies of charged states, and of those with a shallow or localised carrier.", "Another form of this crystal is 2 meV per atom lower, so this one may be unstable to a distortion that this supercell can't hold."], "on_the_method": {"known_error": "This sort of defect wasn't checked systematically, but donors' levels deeper than 0.1 eV were 0.4 eV from measured ones on average, and anion vacancies' 0.6 eV; formation energies were 0.5 eV off for Schottky and Frenkel pairs, nearly all in halides, and a like calculation of neutral oxygen vacancies was 0.8 eV off."}}, "run_times": {"this_property": ["Our DFT code, r²SCAN single point (19 atoms, 48 k-points): 23 s on 4 vCPUs (AMD EPYC).", "Our DFT code, HSE06 single point with band energies (19 atoms, 3×3×3 k-mesh, bands at 9 k-points): 3.9 min on 16 vCPUs (AMD EPYC).", "Our DFT code, r²SCAN single point with band energies (19 atoms, 100 k-points, bands at 4 k-points): 18 s on 16 vCPUs (AMD EPYC).", "Our DFT code, r²SCAN DFPT Γ-point phonons, permittivity and Born charges with their ground state (19 atoms, 48 k-points, further k-points of its own for the field's response): 88 s on 16 vCPUs (AMD EPYC).", "pydefect, finite-size charge corrections, 31 runs: 1 to 4 s each on 4 vCPUs (AMD EPYC), summing to 79 s.", "Its runs, timed or not, include those on the perfect crystal, and any on an element, but not those behind its hull of competing phases."]}}